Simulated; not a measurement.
{"formula": "CaAu2Zn9", "space_group": "I4_1/amd", "property": "electric field gradients and quadrupole couplings", "method": {"name": "r²SCAN", "program": "dft", "known_error": "These runs use's own PAW data, which differ from the ground state's."}, "notes": ["The gradients are for atoms at rest. Vzz is the tensor's principal value of largest size. A coupling is the size of eQVzz/h, for the isotope's tabulated quadrupole moment Q (Stone, IAEA, INDC(NDS)-0833, 2021). A site's number counts its element's sites in the structure's order.", "Spin–orbit coupling is left out, which can move the gradients at and beside Au. In our tests it moved some heavy elements' by next to nothing, and Bi's in Bi₂Se₃ by over half."], "caution": "Some of these results are doubtful; see the notes after them.", "values": {"sites": {"Ca": {"Vzz_1e21_V_per_m2": 0.0}, "Au": {"Vzz_1e21_V_per_m2": 13.4, "asymmetry": 0.17, "Vzz_axis": "at 76° to its shortest bond (to Zn)", "isotope": "197Au", "quadrupole_coupling_size_MHz": 178, "highest_NQR_line_MHz": 89.2}, "Zn1": {"Vzz_1e21_V_per_m2": 2.16, "asymmetry": 0.0, "isotope": "67Zn", "quadrupole_coupling_size_MHz": 6.39, "highest_NQR_line_MHz": 1.92}, "Zn2": {"Vzz_1e21_V_per_m2": -3.08, "asymmetry": 0.68, "isotope": "67Zn", "quadrupole_coupling_size_MHz": 9.09, "highest_NQR_line_MHz": 2.54}}}, "structure": {"origin_choice": 2, "cell": {"a": 10.659, "c": 6.899}, "sites": [["Ca", "4a", 0, 0.75, 0.125], ["Au", "8d", 0, 0, 0.5], ["Zn", "4b", 0, 0.25, 0.375], ["Zn", "32i", 0.1216, 0.0406, 0.1749]], "relaxed_in": "r²SCAN", "starting_structure": "a calculated one from the Alexandria database"}, "ground_state": {"method": "r²SCAN", "program": "dft", "energy_above_hull_meV_per_atom": 6, "magnetic_order": "none"}, "notes_on_the_results": {"notes": ["By Löwdin's projections in the DFT code, Au's d orbitals hold 9.75 electrons, and dxy + dx²−y² − (dxz + dyz)/2 − dz² is −0.02, with z along the axis of Vzz. These counts move charge from anions to cations, so they compare only between sites with like neighbours, and to about 0.03 electron. A positive imbalance makes Vzz more positive, but uneven p orbitals, which aren't counted, often outweigh it.", "At Ca, Vzz is under 0.005 in size, and is counted as zero.", "The gradient at Au is less sure than the known error says. Those of linear gold(I) were 11 to 38% too small, and those of square-planar gold(III) up to 1.9 mm/s off, most of all where the measured one is near zero.", "At Zn1 and Zn2, a coarser mesh of k-points may change the gradient by up to a quarter, or by 0.04 × 10²¹ V/m² where it is small."]}, "run_times": {"this_property": ["r²SCAN single point with electric field gradients (24 atoms, 500 k-points): 82 s on 4 vCPUs (Intel Xeon).", "r²SCAN single point with electric field gradients on a coarser k-mesh as a check (24 atoms, 256 k-points): 80 s on 4 vCPUs (Intel Xeon).", "r²SCAN single point (24 atoms, 256 k-points): 43 s on 16 vCPUs (Intel Xeon).", "Together these used 22 vCPU-minutes."]}}